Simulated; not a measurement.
{"formula": "MoAl4", "space_group": "Cm", "property": "lattice thermal conductivity", "of": {"temperature_K": 300}, "method": {"name": "the phonons' Boltzmann equation with three-phonon, four-phonon and isotope scattering but none by electrons, and wave-like tunnelling between branches, on forces from r²SCAN", "program": "The DFT code, phono3py 4.13 and FourPhonon 1.3, with our own scripts for the force constants", "known_error": "In our test on six metals, against the lattice's part in published calculations that have the electrons' scattering, three came within 15% and three were about 2 to 4 times too high, and four carbides and nitrides that we checked for their high values were 4 to 9 times too high."}, "notes": ["The conductivity is a mean over directions, for the perfect lattice as it is at 0 K, whether or not that survives to this temperature.", "The force constants were fitted to the forces in 142 randomly displaced supercells, without the long-range forces of Born charges, which need a gap.", "In r²SCAN the crystal has no gap, or one of under 0.1 eV. Heat that electrons carry, which is most of a good metal's, is left out, and so is their scattering of phonons. In our test, InAs, InSb and black phosphorus, whose calculated gaps are under 0.1 eV, came within 13% of their measured conductivities. Cu, TiC and θ-TaN came within 15% of the lattice's part in published calculations that have that scattering, but W was 4 times as high. Al was about 2 to 3.5 times as high as published even without it. TiN, HfN, TaC and NbC, which were checked for their high values, were 4 to 9 times as high as published lattice parts.", "The strongest bonds set the cubic forces' share, which says little of a loosely held atom.", "The carriers' medians are weighted by the heat that each mode carries, and that of the free path needn't be the product of the other two. These medians follow whichever modes still carry the heat, so more scattering can raise them.", "Branches are counted from the lowest at each wavevector.", "The phonons' mesh has 486 wavevectors, and a listed mode's share of the heat is that of all its equivalent wavevectors together. The modes nearest Γ also stand for the longer waves that the mesh misses, so their shares, and those of the lowest frequencies, depend on the mesh.", "Tunnelling between branches is in the conductivity, and is left out of the shares of the heat and of the medians. Tunnelling isn't calculated again for any figure in grains, with one isotope or without four-phonon scattering.", "The grains' walls are taken to scatter every phonon.", "The heat capacity and the diffusivity too are the vibrations' alone.", "The supercells' electrons are smeared by 0.2 eV, which weakens any anomaly that comes from the Fermi surface.", "Wavevectors q are in the reciprocal axes of the conventional cell."], "values": {"conductivity_W_per_m_K": 4.3, "conductivity_by_axis_W_per_m_K": {"a": 5.4, "b": 2.8, "c": 4.6}, "isotopically_pure_conductivity_W_per_m_K": 4.3, "conductivity_in_100_nm_grains_W_per_m_K": 3.2, "lattice_thermal_diffusivity_mm2_per_s": 1.9, "isochoric_heat_capacity_MJ_per_m3_K": 2.3, "heat_carriers": {"median_free_path_nm": 20, "median_speed_km_per_s": 3.7, "median_lifetime_ps": 5.5, "percent_of_heat_capacity_that_carries_half_the_heat": 0.77}, "frequency_below_which_heat_is_carried_cm-1": {"50%": 73, "90%": 198}, "percent_of_heat_by_frequency_cm-1": {"0 to 50": 25, "50 to 100": 36, "100 to 150": 22, "150 to 200": 8, "200 to 250": 4, "250 to 300": 3, "over 300": 3}, "percent_of_heat_by_branch": {"1": 20, "2": 27, "3": 21, "4": 5, "5": 5, "6": 3, "7 to 45": 20}, "modes_that_carry_the_most_heat": [{"branch": 3, "at": "q = (0, 0, 1/9)", "equivalent_wavevectors": 2, "frequency_cm-1": 54, "speed_km_per_s": 7.2, "lifetime_ps": 19, "percent_of_heat": 3.6}, {"branch": 3, "at": "q = (1/9, 0, 0)", "equivalent_wavevectors": 2, "frequency_cm-1": 56, "speed_km_per_s": 7.5, "lifetime_ps": 16, "percent_of_heat": 3.2}, {"branch": 3, "at": "q = (0, 1/3, 0)", "equivalent_wavevectors": 2, "frequency_cm-1": 46, "speed_km_per_s": 7.1, "lifetime_ps": 20, "percent_of_heat": 3.0}, {"branch": 1, "at": "q = (1/9, 0, 0)", "equivalent_wavevectors": 2, "frequency_cm-1": 29, "speed_km_per_s": 4.1, "lifetime_ps": 39, "percent_of_heat": 2.3}, {"branch": 1, "at": "q = (0, 0, 1/9)", "equivalent_wavevectors": 2, "frequency_cm-1": 28, "speed_km_per_s": 4.0, "lifetime_ps": 40, "percent_of_heat": 2.3}, {"branch": 3, "at": "q = (1/9, 1/3, 0)", "equivalent_wavevectors": 4, "frequency_cm-1": 69, "speed_km_per_s": 6.5, "lifetime_ps": 8.3, "percent_of_heat": 2.0}, {"branch": 2, "at": "q = (0, 1/3, 0)", "equivalent_wavevectors": 2, "frequency_cm-1": 28, "speed_km_per_s": 4.3, "lifetime_ps": 36, "percent_of_heat": 2.0}, {"branch": 2, "at": "q = (0, 1/3, 1/9)", "equivalent_wavevectors": 4, "frequency_cm-1": 44, "speed_km_per_s": 4.3, "lifetime_ps": 17, "percent_of_heat": 1.9}], "heat_capacity_weighted_anharmonic_linewidth_percent_of_frequency": 1.5, "cubic_forces_at_classical_thermal_displacements_percent_of_harmonic": 14, "four_phonon_percent_of_heat_carrying_phonons_scattering": 5, "tunnelling_percent_of_conductivity": 9}, "structure": {"cell": {"a": 5.239, "b": 17.706, "c": 5.194, "beta": 99.67}, "sites": [["Mo", "2a", 0, 0, 0], ["Mo", "4b", 0.1578, 0.3629, 0.6616], ["Al", "2a", 0.4882, 0, 0.842], ["Al", "2a", 0.8434, 0, 0.4812], ["Al", "4b", 0.1709, 0.1176, 0.7743], ["Al", "4b", 0.2925, 0.2337, 0.4127], ["Al", "4b", 0.3147, 0.3756, 0.1842], ["Al", "4b", 0.3352, 0.0768, 0.3021], ["Al", "4b", 0.4654, 0.2492, 0.9204]], "relaxed_in": "r²SCAN", "starting_structure": "a calculated one from the Materials Project"}, "ground_state": {"method": "r²SCAN", "program": "dft", "energy_above_hull_meV_per_atom": 44, "magnetic_order": "none"}, "notes_on_the_results": {"notes": ["The conductivity would be 5% higher without four-phonon scattering, and 1% lower in the relaxation-time approximation.", "Our own correction for the longest sound waves, which phono3py's mesh samples poorly, gives 14% of the conductivity.", "A separate calculation of its harmonic spectrum, by frozen waves, found no imaginary mode at its own wavevectors."]}, "run_times": {"this_property": ["Drawing of randomly displaced supercells: 2 s on 4 vCPUs (AMD EPYC).", "r²SCAN single point, 146 runs: from 8 s (45 atoms, 24 k-points) to 63 s (75 atoms, 48 k-points) on 16 vCPUs, summing to 46 min.", "phono3py and FourPhonon, phonon Boltzmann transport with three-phonon scattering and randomly sampled four-phonon processes, after a fit of force constants to given forces (15 atoms, 486 three-phonon q-points): 12 min on 16 vCPUs (Intel Xeon).", "Together these used 15 vCPU-hours."]}}